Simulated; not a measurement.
{"formula": "Rh4Pd5Si4", "space_group": "I4/m", "property": "electric field gradients and quadrupole couplings", "method": {"name": "r²SCAN", "program": "our DFT code", "known_error": "In our tests on 74 crystals, 83 quadrupole couplings of various elements lay typically 10% from the measured ones, and within 25% four times in five, though small ones can be far off."}, "notes": ["The gradients are for atoms at rest. Vzz is the tensor's principal value of largest size. A coupling is the size of eQVzz/h, for the isotope's tabulated quadrupole moment Q (Stone, IAEA, INDC(NDS)-0833, 2021). A site's number counts its element's sites in the structure's order."], "caution": "Some of these results are doubtful; see the notes after them.", "values": {"sites": {"Rh": {"Vzz_1e21_V_per_m2": 1.81, "asymmetry": 0.82}, "Pd1": {"Vzz_1e21_V_per_m2": -6.12, "asymmetry": 0.0, "Vzz_axis": "along c", "isotope": "105Pd", "quadrupole_coupling_size_MHz": 97.6, "highest_NQR_line_MHz": 29.3}, "Pd2": {"Vzz_1e21_V_per_m2": 4.17, "asymmetry": 0.79, "Vzz_axis": "along c", "isotope": "105Pd", "quadrupole_coupling_size_MHz": 66.5, "highest_NQR_line_MHz": 18.2}, "Si": {"Vzz_1e21_V_per_m2": 3.06, "asymmetry": 0.46}}}, "structure": {"cell": {"a": 9.649, "c": 3.866}, "sites": [["Rh", "8h", 0.1107, 0.401, 0], ["Pd", "2a", 0, 0, 0], ["Pd", "8h", 0.3133, 0.6157, 0], ["Si", "8h", 0.0839, 0.7513, 0]], "relaxed_in": "r²SCAN", "starting_structure": "a calculated one from the Alexandria database"}, "ground_state": {"method": "r²SCAN", "program": "our DFT code", "energy_above_hull_meV_per_atom": 98, "magnetic_order": "none"}, "notes_on_the_results": {"notes": ["By Löwdin's projections, Pd1's d orbitals hold 9.33 electrons, and dxy + dx²−y² − (dxz + dyz)/2 − dz² is −0.17, with z along the axis of Vzz; Pd2's d orbitals hold 9.28 electrons, and dxy + dx²−y² − (dxz + dyz)/2 − dz² is +0.03, with z along the axis of Vzz. These counts move charge from anions to cations, so they compare only between sites with like neighbours, and to about 0.03 electron. A positive imbalance makes Vzz more positive, but uneven p orbitals, which aren't counted, often outweigh it.", "The gradient at Pd1 and Pd2 is what is left of large parts that cancel. In our repeats of gradients over 0.3 × 10²¹ V/m² that passed our other checks, our DFT code's and VASP's sizes differed by over a quarter at 3 of 36 sites of Pd and 12 of 55 of Pt.", "At Rh and Si, a coarser mesh of k-points may change the gradient by up to a quarter, or by 0.04 × 10²¹ V/m² where it is small.", "Where the asymmetry is near 1, Vzz's sign and axis say little."]}, "run_times": {"this_property": ["Our DFT code, r²SCAN single point with electric field gradients, 2 runs (13 atoms): 16 s (648 k-points) and 19 s (1,029 k-points) on 16 vCPUs (Intel Xeon).", "Our DFT code, r²SCAN single point (13 atoms, 648 k-points): 15 s on 16 vCPUs (Intel Xeon).", "Together these used 13 vCPU-minutes."]}}